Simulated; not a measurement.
{"reaction": "GeH2(OMe2) → GeH2 + Me2O", "what": "Loss of OMe2 from (dimethyl ether)dihydridogermanium as a neutral molecule, in the gas", "ligands": {"OMe2": "dimethyl ether"}, "about": "Each species is calculated as one uncharged molecule in vacuum, in its lowest form found, whatever its form in a real solid, liquid or vapour. Molecules are chosen to fill series, and some have never been made.", "series": ["Loss of OMe2 from MH2(OMe2) as a neutral molecule, in the gas", "Loss of L from GeH2L as a neutral molecule, in the gas"], "method": {"program": "The DFT code, in Gaussian basis sets, with all electrons and scalar relativity (X2C).", "structures": "Shapes, conformers and spins were searched with the learned potential OrbMol-v2. The lowest few of each spin were then relaxed in PBE0-D3(BJ), which also gave the harmonic vibrations. That used x2c-TZVPPall on C and H, and the energies' basis on other atoms.", "energies": "Single points on those structures, each with a search for lower electronic states, in x2c-TZVPPall (quadruple zeta from K on) with added diffuse functions, and with no counterpoise correction. Open shells are unrestricted, and so is a singlet where that lowers it. Each species has the spin that is lowest in ωB97M-V, which is the main method. ωB97M(2) is a double hybrid.", "CCSD(T)": "On restricted Hartree–Fock orbitals, in x2c-TZVPPall, plus MP2's change on going to x2c-QZVPPall with added diffuse functions. Hf to Hg instead have cc-pwCVTZ-PP and cc-pwCVQZ-PP, with core potentials. The valence is correlated, with any shells just under it, and the rest is frozen. It isn't extrapolated to a complete basis.", "thermal_terms": "An ideal gas at 1 bar, of rigid rotors with PBE0-D3(BJ)'s unscaled harmonic vibrations. The entropy of modes under about 100 cm⁻¹ is damped by Grimme's formula. Only one conformer counts, so entropies and free energies of floppy molecules are rough. All the methods share these terms, and the spin–orbit shift.", "charges_and_bond_orders": "Intrinsic charges and spin populations come from the DFT code's own form of intrinsic atomic orbitals, and bond orders are Wiberg–Mayer indices in similar orbitals.", "spin_orbit_coupling": "Only degenerate radicals' first-order lowering is counted, from their PBE0 orbitals, or for a free atom from the DFT code's built-in PBE atom."}, "check_against_measurements": "This reaction counts as unchecked, as the check had too few cases like it. On 25 measured binding enthalpies of neutral ligands (mostly CO on transition metals, and amines and ethers on group 13), ωB97M-V is off by a mean of 13 kJ/mol (12%), and misses the marks that were set beforehand.", "check_of_the_search": "Of 139 random reactions that were searched again, with 2.5 times the effort and other random starts, 0 of 263 species and 2 of 32 saddles came out over 4 kJ/mol lower. The largest fall in a barrier was 41 kJ/mol (13%). The reaction enthalpies moved by a mean of 0.1 kJ/mol (0.04%). That leaves out 1 whose repeat hadn't ended.", "products_less_reactants": {"enthalpy_at_298_K_kJ_per_mol": {"ωB97M-V": 68.4, "PBE0-D3(BJ)": 69.4, "r²SCAN-D4": 76.3, "ωB97M(2)": 71.8, "CCSD(T)": 68.9}, "agreement": "The 5 values agree on its sign. They span 8 kJ/mol, or 12% of ωB97M-V's.", "its_parts_kJ_per_mol": {"ωB97M-V electronic energy": 78.0, "spin–orbit shift": 0.0, "PBE0-D3(BJ) zero-point energy": -12.4, "heating to 298 K": 2.7}, "PBE0-D3(BJ)_entropy_at_298_K_J_per_mol_K": 133, "ωB97M-V_Gibbs_energy_at_1_bar_kJ_per_mol": {"298 K": 29, "500 K": 1, "700 K": -25}, "D3(BJ)_dispersion's_part_of_PBE0's_value_kJ_per_mol": 9.1}, "the_broken_bond_in_PBE0-D3(BJ)": {"ligand": "OMe2", "distances_Å": {"Ge–O": 2.166}, "bond_order": 0.37, "relaxed_force_constant_N_per_m": 66, "ligand's_intrinsic_charge_e": 0.2, "ligand's_Bader_charge_e": 0.05, "electronic_energy_to_part_the_unrelaxed_fragments_kJ_per_mol": 82, "their_relaxation_afterwards_kJ_per_mol": {"the rest": 0, "the ligand": -3}}, "ceilings_on_the_rate": {"method": "A rough ceiling, as no path was searched: the equilibrium constant, times the rate at which the two products would rejoin if every collision of hard spheres 5 Å across did so, and at most kT/h. A barrier to rejoining, a change of spin or the need to line up makes the real rate lower, perhaps by powers of ten. It's the forward rate alone, in the high-pressure limit, so a small molecule at a reactor's pressure can be far slower, and a surface far faster. The rates aren't checked against measurements, and an error of 10 kJ/mol changes one 8-fold at 300 °C. The methods share their entropies, whose error can be tenfold too, and isn't in the spread.", "200 °C": {"log10_of_the_rate_per_s": {"ωB97M-V": 9.3, "PBE0-D3(BJ)": 9.2, "r²SCAN-D4": 8.4, "ωB97M(2)": 8.9, "CCSD(T)": 9.3}, "spread_across_methods_in_powers_of_ten": 0.9, "in_ωB97M-V": {"set_by": "the products' parting", "ΔH_kJ_per_mol": 67, "log10_of_the_prefactor_of_exp(−ΔH/RT)_per_s": 16.7}}, "300 °C": {"log10_of_the_rate_per_s": {"ωB97M-V": 10.6, "PBE0-D3(BJ)": 10.5, "r²SCAN-D4": 9.9, "ωB97M(2)": 10.3, "CCSD(T)": 10.5}, "spread_across_methods_in_powers_of_ten": 0.7, "in_ωB97M-V": {"set_by": "the products' parting", "ΔH_kJ_per_mol": 65, "log10_of_the_prefactor_of_exp(−ΔH/RT)_per_s": 16.5}}, "400 °C": {"log10_of_the_rate_per_s": {"ωB97M-V": 11.4, "PBE0-D3(BJ)": 11.4, "r²SCAN-D4": 10.8, "ωB97M(2)": 11.2, "CCSD(T)": 11.4}, "spread_across_methods_in_powers_of_ten": 0.6, "in_ωB97M-V": {"set_by": "the products' parting", "ΔH_kJ_per_mol": 64, "log10_of_the_prefactor_of_exp(−ΔH/RT)_per_s": 16.4}}}, "species": [{"species": "GeH2(OMe2)", "name": "(dimethyl ether)dihydridogermanium", "formula": "C2H8GeO", "spin": "singlet", "starts_relaxed": {"by the learned potential": 40, "by DFT, until clearly higher": 2}, "in_PBE0-D3(BJ)": {"bonds_to_the_centre": [{"ligand": "H", "count": 2, "distances_Å": {"Ge–H": 1.599}, "bond_order": 0.97, "relaxed_force_constant_N_per_m": 197, "ligand's_intrinsic_charge_e": -0.14}, {"ligand": "OMe2", "count": 1, "distances_Å": {"Ge–O": 2.166}, "bond_order": 0.37, "relaxed_force_constant_N_per_m": 66, "ligand's_intrinsic_charge_e": 0.2}], "angles_degrees": {"H–Ge–H": [92], "H–Ge–O": [87]}, "centre's_charge_e": {"intrinsic": 0.07, "Bader": 0.8}, "dipole_moment_D": 3.9, "highest_filled_level_eV": -5.87, "orbital_gap_eV": 5.11, "zero_point_energy_kJ_per_mol": 250.5, "entropy_at_298_K_J_per_mol_K": 351, "strongest_harmonic_infrared_bands_[cm⁻¹,km/mol]": [[910, 65], [941, 78], [1837, 369], [1878, 371], [3037, 73]], "atoms_Å": "Ge 0.000 0.000 0.000; H -0.529 -0.901 -1.211; H -0.243 -1.178 1.041; C -2.478 1.614 -0.529; O -2.068 0.557 0.327; C -3.018 -0.500 0.373; H -1.708 2.380 -0.484; H -2.583 1.254 -1.557; H -3.430 2.017 -0.177; H -3.978 -0.109 0.721; H -3.129 -0.951 -0.617; H -2.636 -1.240 1.069"}}, {"species": "GeH2", "name": "germylene", "formula": "H2Ge", "spin": "singlet", "spins_tried": ["singlet", "triplet"], "starts_relaxed": {"by the learned potential": 18, "by DFT, until clearly higher": 6}, "in_PBE0-D3(BJ)": {"bonds_to_the_centre": [{"ligand": "H", "count": 2, "distances_Å": {"Ge–H": 1.589}, "bond_order": 0.99, "relaxed_force_constant_N_per_m": 214, "ligand's_intrinsic_charge_e": -0.1}], "angles_degrees": {"H–Ge–H": [91]}, "centre's_charge_e": {"intrinsic": 0.2, "Bader": 0.81}, "dipole_moment_D": 0.24, "highest_filled_level_eV": -6.96, "orbital_gap_eV": 3.93, "zero_point_energy_kJ_per_mol": 28.4, "entropy_at_298_K_J_per_mol_K": 220, "strongest_harmonic_infrared_bands_[cm⁻¹,km/mol]": [[932, 56], [1906, 318], [1917, 357]], "atoms_Å": "Ge 0.000 0.000 0.000; H 1.074 0.072 -1.170; H 0.936 -0.985 0.825"}}, {"species": "Me2O", "name": "dimethyl ether", "formula": "C2H6O", "smiles": "COC", "spin": "singlet"}], "run_times": ["search over shapes, conformers and spins, with the learned potential OrbMol-v2, 3 runs (3 to 12 atoms): 13 to 59 s each on 4 vCPUs (AMD EPYC).", "PBE0-D3(BJ) relaxations and vibrations, in the DFT code, 3 runs (3 to 12 atoms): 11 to 104 s each on 4 vCPUs (AMD EPYC).", "single points in four functionals, with PBE0's charges and bond orders, in the DFT code, 3 runs (3 to 12 atoms): 13 to 99 s each on 4 vCPUs (AMD EPYC).", "CCSD(T) in a triple-zeta basis, and MP2 in a quadruple-zeta one, in the DFT code (12 atoms): 28 s on 16 vCPUs (AMD EPYC).", "CCSD(T) in a triple-zeta basis, and MP2 in a quadruple-zeta one, in the DFT code (3 atoms): 5 s on 4 vCPUs (AMD EPYC).", "CCSD(T) in a triple-zeta basis, and MP2 in a quadruple-zeta one, in the DFT code (9 atoms): 9 s on 8 vCPUs (AMD EPYC).", "PBE0-D3(BJ) single points of the two unrelaxed fragments, in the DFT code (3 atoms): 8 s on 4 vCPUs (AMD EPYC)."]}